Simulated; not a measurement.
{"material": "amorphous Hf₈₅Ta₉Si₆ oxide", "nominal_atomic_percent": {"Hf": 27.91, "O": 67.16, "Si": 1.97, "Ta": 2.96}, "how_its_cells_were_made": "The learned potential PET-MAD-S 1.6 cooled 6 melts of about 99 atoms (starting temperature 3700 to 4500 K) at 82 to 99 K/ps, with its pressure corrected to DFT's, to 45% of their starting temperature, and then to 300 K in a few ps. VASP, in r²SCAN+rVV10 without spin, then relaxed each glass's atoms and volume at 0 K. Springs kept the hot anions from pairing. So fast a quench leaves more disorder than a real glass has, and the composition may really crystallise or unmix.", "cell": "Number 2 of 6. One cell's values scatter about the glass's.", "atoms_in_the_cell": {"Hf": 27, "O": 68, "Si": 2, "Ta": 4}, "structure": {"method": "A learned potential's quench, last relaxed in r²SCAN+rVV10 by our DFT code.", "cubic_cell_side_angstrom": 10.757, "positions_angstrom": {"Hf": [[3.86, 8.45, 6.55], [4.28, 2.41, 5.29], [6.03, 3.79, 7.92], [3.22, 1.18, 8.16], [5.59, 5.3, 4.96], [9.63, 9.82, 7.69], [1.58, 0.52, 5.3], [10.59, 2.44, 7.72], [5.17, 2.31, 0.58], [1.54, 2.18, 2.63], [8.09, 6.4, 7.74], [5.68, 9.73, 1.81], [3.81, 7.78, 3.41], [8.6, 0.69, 2.23], [9.18, 7.66, 4.99], [2.29, 3.63, 10.39], [7.63, 1.97, 5.63], [0.54, 6.0, 2.33], [0.65, 7.14, 9.88], [3.62, 4.68, 2.35], [7.92, 1.46, 9.48], [10.51, 4.19, 5.03], [0.37, 0.57, 0.0], [6.11, 9.14, 8.76], [3.33, 9.83, 10.67], [3.86, 6.44, 9.68], [2.49, 4.67, 7.33]], "O": [[4.7, 7.13, 5.28], [9.3, 9.9, 3.34], [0.57, 2.38, 4.46], [2.54, 8.0, 10.0], [0.16, 8.32, 5.98], [9.04, 5.85, 5.73], [2.95, 1.42, 3.95], [4.45, 0.47, 1.1], [3.83, 8.74, 1.68], [1.67, 2.88, 8.57], [4.92, 9.46, 3.89], [4.36, 10.46, 8.88], [5.48, 9.19, 10.62], [3.88, 4.55, 5.92], [1.0, 2.42, 0.47], [9.35, 2.99, 6.16], [9.79, 6.07, 9.0], [9.77, 4.69, 3.13], [7.24, 7.59, 8.98], [1.57, 4.18, 2.78], [0.6, 4.23, 6.83], [4.99, 6.15, 2.99], [4.73, 2.29, 7.38], [9.64, 10.12, 0.84], [0.42, 7.68, 1.04], [7.23, 4.97, 3.19], [6.3, 3.49, 5.75], [6.62, 7.91, 2.0], [1.54, 10.13, 1.12], [5.79, 1.05, 5.14], [7.49, 2.14, 7.63], [2.44, 6.49, 2.71], [10.66, 8.75, 8.95], [1.12, 10.14, 3.7], [4.55, 7.72, 8.24], [2.45, 8.22, 4.86], [2.25, 6.77, 6.88], [10.55, 1.23, 2.1], [8.25, 2.48, 3.54], [6.3, 2.67, 9.72], [4.23, 4.74, 8.58], [3.12, 5.28, 0.48], [6.94, 10.7, 3.11], [6.43, 5.63, 6.86], [1.89, 5.54, 9.13], [5.5, 4.18, 1.31], [0.12, 5.2, 0.4], [1.96, 0.25, 9.55], [5.67, 9.42, 6.63], [9.94, 0.76, 9.06], [3.27, 2.84, 1.51], [7.23, 0.94, 0.66], [5.49, 6.44, 10.75], [7.33, 8.21, 4.59], [0.07, 0.59, 6.75], [9.48, 3.07, 9.37], [3.76, 2.36, 9.89], [2.48, 2.1, 6.37], [10.37, 7.61, 3.28], [8.54, 3.47, 1.13], [2.86, 10.31, 6.58], [8.21, 5.98, 0.76], [8.12, 0.0, 5.75], [4.66, 3.72, 3.81], [8.61, 8.26, 6.9], [0.85, 5.97, 4.77], [7.76, 10.36, 8.66], [7.6, 4.8, 9.03]], "Si": [[8.37, 3.91, 2.7], [1.34, 7.28, 5.61]], "Ta": [[0.05, 9.34, 2.33], [6.47, 6.12, 1.52], [6.54, 9.89, 4.95], [9.1, 4.75, 10.33]]}}, "density": {"method": "The volume that VASP's r²SCAN+rVV10 gave after the learned potential's quench.", "known_error": "It was 4% from the measured density (root mean square) in 45 oxide glasses and dense films.", "g_per_cm3": 8.92}, "thermal_conductivity": {"method": "Calculated by the harmonic theory of Allen and Feldman, in r²SCAN+rVV10 without spin, by our plane-wave PAW DFT code. That relaxed the cell's atoms again at its volume, to 0.003 eV/Å, and found its force constants by perturbation theory, at 500 eV and Γ. They were interpolated to 4×4×4 wavevectors, with the long-ranged forces of the Born charges. A mode's diffusivity sums its couplings to the others by the heat flux, and we gave that sum's delta function a Gaussian's standard deviation of 1.1 meV, which is four spacings of the lower half of the modes. The modes have Bose–Einstein statistics, and the structure is frozen at every temperature. Anharmonicity, the long free paths of sound waves, any electrons' heat and a film's interfaces are left out.", "known_error": "It usually reads low, and it failed its check on films. For about 55 bulk oxide glasses at room temperature, it gave a median 0.8 of the measured value, and 0.65 to 1.1 for eight in ten. About a quarter of those were measured as diffusivities, which we multiplied by our own heat capacities. For 19 oxide and nitride films the median was 0.8 too, but that range was 0.5 to 1.6, and it predicted the changes between one laboratory's films no better than assuming none. In–Zn and In–Ga–Zn oxides read 0.45 to 0.75, and no oxide of Hf or Zr could be checked. Other temperatures are nearly unchecked, and the cold values can be much lower still, as Si₃N₄'s was at 100 K.", "at_300_k_w_per_m_k": 0.839, "along_x_y_and_z_at_300_k_w_per_m_k": [0.79, 0.841, 0.886], "by_temperature_w_per_m_k": {"100 K": 0.405, "150 K": 0.564, "200 K": 0.685, "250 K": 0.774, "300 K": 0.839, "400 K": 0.922, "500 K": 0.969, "600 K": 0.997}}, "dielectric_response": {"method": "Perturbation theory in r²SCAN+rVV10 by our DFT code, on a shifted 2×2×2 mesh, with the ions' part from the harmonic modes at Γ. One soft mode can dominate that part in a cell.", "known_error": "These weren't themselves checked against measurements. In 356 oxide cells both constants were a median 2% above those of a method in VASP, whose static constant erred by about 25% against measured oxides. That one was 1.6 to 1.8 times too high for five of nine films with much La or Zr, and only 0.4 to 0.6 of the four highest measured constants, those of Nb₂O₅, SrTa₂O₆, LaLuO₃ and a bismuth borate.", "electronic_dielectric_constant": 4.33, "static_dielectric_constant": 20.0, "mean_born_charges_e": {"Hf": 5.05, "O": -2.48, "Si": 3.56, "Ta": 6.26}}, "run_times": ["r²SCAN+rVV10 relaxation, perturbation theory with a field and Allen–Feldman sums in our DFT code (101 atoms): 804 s on 16 vCPUs (AMD EPYC)."]}